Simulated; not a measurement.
{"material": "amorphous GaScO₃ on GaN", "family": "amorphous insulators on GaN and silicon carbide", "design": {"channel": "GaN", "host": "Ga", "guest": "Sc", "share": 0.5, "nitrogen": 0}, "what": "one periodic stack of amorphous GaScO₃ and GaN(0001), with two interfaces", "formula": "Ga144Sc24H18N120O81", "method": "Quenched from the melt with the learned potential PET-MAD, and partly relaxed in r²SCAN with the channel's inner planes held. The barriers use this stack's line-up, HSE06 edges for the channel, and dielectric-dependent PBE0 edges for the vibrating glass. The channel is two mirrored halves, whose backs are capped with hydrogen and face each other across a gap.", "check_against_measurements": {"summary": "Barriers for holes were compared with 18 photoemission values from three groups, mostly of simple oxides on GaN. A change of insulator within one group's values was 0.63 eV off, against 1.03 eV for predicting no change, but among the metal oxides alone it was hardly better than predicting no change. Barriers for electrons failed the same check (1.6 eV off, no better than no change), and oxynitrides, the interface's own dipole and the other properties are unchecked.", "properties": {"barrier for holes": {"bar": "missed, with an error in a change of 0.63 eV, where 0.5 was allowed and predicting no change gives 1.03", "least_change_taken_as_resolved": "0.65 eV"}}, "failed": {"barrier for electrons": "an error in a change of 1.63 eV, against a bar of 0.50 and 1.60 for predicting no change"}}, "known_limit": "Against 12 measured cases on GaN and SiC, ten of this method's conduction edges were within about 0.8 eV, as often high as low. MgO's was about 3 eV too low, and that of an oxide of Al and Ti 1.5 eV too high. So a change in the barrier for electrons between insulators was no better than predicting none.", "caveats": ["By our own rule, a cell is partly crystallised if its cations' strongest Bragg peak is over half a perfect crystal's. Glassy ones have 0.15 to 0.4 of it, and some lie between.", "The hybrid's gaps of these glasses can miss those of real films by about 2 eV either way. Silica's is 9.9 eV against a measured 8.9 (Afanas'ev and Stesmans, 2000), and MgO's barriers on GaN are 2.3 eV for holes and 0.1 for electrons, against a measured 1.2 and 2.8 (Supardan and colleagues, 2019)."], "against_photoemission": "This very pair wasn't compared. In the check's Ga₂O₃ on GaN, the insulator's conduction edge over the channel's valence edge is 0.38 eV below one group's measured value, and the barrier for holes is within 0.1 eV of one group's measured value. This design may miss by another amount.", "quench_ps": 13.8, "partly_crystallised": false, "strongest_bragg_peak_of_the_cations": 0.191, "barriers_ev": {"electrons": 1.353, "holes": 0.927}, "r2scan_gap_at_one_k_point_ev": 2.282, "largest_force_left_ev_angstrom": 0.122, "structure_from_learned_potential": {"lattice_angstrom": [[9.567, 5.524, 0.0], [-9.567, 5.524, 0.0], [0.0, 0.0, 46.411]], "sites_fractional": [["Ga", 0.9988, 0.4976, 0.6026], ["Ga", 0.1718, 0.8326, 0.6046], ["Ga", 0.0027, 0.9981, 0.6057], ["Ga", 0.1678, 0.3272, 0.6035], ["Ga", 0.3307, 0.6577, 0.6076], ["Ga", 0.3358, 0.1635, 0.6063], ["Ga", 0.5046, 0.4989, 0.6034], ["Ga", 0.667, 0.8298, 0.6064], ["Ga", 0.5028, 0.9981, 0.6037], ["Ga", 0.6655, 0.3315, 0.6023], ["Ga", 0.836, 0.6663, 0.6042], ["Ga", 0.8338, 0.163, 0.603], ["N", 0.1695, 0.6637, 0.5916], ["N", 0.3367, 0.9992, 0.5905], ["N", 0.1696, 0.1619, 0.5908], ["N", 0.3349, 0.4969, 0.5912], ["N", 0.4972, 0.8253, 0.5923], ["N", 0.4985, 0.3305, 0.5903], ["N", 0.6685, 0.6666, 0.5907], ["N", 0.8337, 0.9957, 0.5914], ["N", 0.6688, 0.165, 0.5898], ["N", 0.8331, 0.4993, 0.5897], ["N", 0.0045, 0.8329, 0.5908], ["N", 0.0016, 0.33, 0.5904], ["Ga", 0.1681, 0.6671, 0.549], ["Ga", 0.3337, 0.0004, 0.5488], ["Ga", 0.1672, 0.1654, 0.5489], ["Ga", 0.3335, 0.5003, 0.5489], ["Ga", 0.4994, 0.8315, 0.5495], ["Ga", 0.4989, 0.3325, 0.5484], ["Ga", 0.6671, 0.6671, 0.5487], ["Ga", 0.8334, 0.9987, 0.549], ["Ga", 0.6668, 0.1663, 0.548], ["Ga", 0.8332, 0.5004, 0.5481], ["Ga", 0.0008, 0.8336, 0.5489], ["Ga", 0.0003, 0.3327, 0.5483], ["N", 0.0, 0.5, 0.5348], ["N", 0.1667, 0.8333, 0.5348], ["N", 0.0, 0.0, 0.5348], ["N", 0.1667, 0.3333, 0.5348], ["N", 0.3333, 0.6667, 0.5348], ["N", 0.3333, 0.1667, 0.5348], ["N", 0.5, 0.5, 0.5348], ["N", 0.6667, 0.8333, 0.5348], ["N", 0.5, 0.0, 0.5348], ["N", 0.6667, 0.3333, 0.5348], ["N", 0.8333, 0.6667, 0.5348], ["N", 0.8333, 0.1667, 0.5348], ["Ga", 0.0, 0.5, 0.4926], ["Ga", 0.1667, 0.8333, 0.4926], ["Ga", 0.0, 0.0, 0.4926], ["Ga", 0.1667, 0.3333, 0.4926], ["Ga", 0.3333, 0.6667, 0.4926], ["Ga", 0.3333, 0.1667, 0.4926], ["Ga", 0.5, 0.5, 0.4926], ["Ga", 0.6667, 0.8333, 0.4926], ["Ga", 0.5, 0.0, 0.4926], ["Ga", 0.6667, 0.3333, 0.4926], ["Ga", 0.8333, 0.6667, 0.4926], ["Ga", 0.8333, 0.1667, 0.4926], ["N", 0.1667, 0.6667, 0.4788], ["N", 0.3333, 1.0, 0.4788], ["N", 0.1667, 0.1667, 0.4788], ["N", 0.3333, 0.5, 0.4788], ["N", 0.5, 0.8333, 0.4788], ["N", 0.5, 0.3333, 0.4788], ["N", 0.6667, 0.6667, 0.4788], ["N", 0.8333, 1.0, 0.4788], ["N", 0.6667, 0.1667, 0.4788], ["N", 0.8333, 0.5, 0.4788], ["N", 0.0, 0.8333, 0.4788], ["N", 1.0, 0.3333, 0.4788], ["Ga", 0.1667, 0.6667, 0.4367], ["Ga", 0.3333, 1.0, 0.4367], ["Ga", 0.1667, 0.1667, 0.4367], ["Ga", 0.3333, 0.5, 0.4367], ["Ga", 0.5, 0.8333, 0.4367], ["Ga", 0.5, 0.3333, 0.4367], ["Ga", 0.6667, 0.6667, 0.4367], ["Ga", 0.8333, 1.0, 0.4367], ["Ga", 0.6667, 0.1667, 0.4367], ["Ga", 0.8333, 0.5, 0.4367], ["Ga", 0.0, 0.8333, 0.4367], ["Ga", 1.0, 0.3333, 0.4367], ["N", 0.0, 0.5, 0.4229], ["N", 0.1667, 0.8333, 0.4229], ["N", 0.0, 0.0, 0.4229], ["N", 0.1667, 0.3333, 0.4229], ["N", 0.3333, 0.6667, 0.4229], ["N", 0.3333, 0.1667, 0.4229], ["N", 0.5, 0.5, 0.4229], ["N", 0.6667, 0.8333, 0.4229], ["N", 0.5, 0.0, 0.4229], ["N", 0.6667, 0.3333, 0.4229], ["N", 0.8333, 0.6667, 0.4229], ["N", 0.8333, 0.1667, 0.4229], ["Ga", 0.0, 0.5, 0.3807], ["Ga", 0.1667, 0.8333, 0.3807], ["Ga", 0.0, 0.0, 0.3807], ["Ga", 0.1667, 0.3333, 0.3807], ["Ga", 0.3333, 0.6667, 0.3807], ["Ga", 0.3333, 0.1667, 0.3807], ["Ga", 0.5, 0.5, 0.3807], ["Ga", 0.6667, 0.8333, 0.3807], ["Ga", 0.5, 0.0, 0.3807], ["Ga", 0.6667, 0.3333, 0.3807], ["Ga", 0.8333, 0.6667, 0.3807], ["Ga", 0.8333, 0.1667, 0.3807], ["N", 0.1667, 0.6667, 0.3669], ["N", 0.3333, 1.0, 0.3669], ["N", 0.1667, 0.1667, 0.3669], ["N", 0.3333, 0.5, 0.3669], ["N", 0.5, 0.8333, 0.3669], ["N", 0.5, 0.3333, 0.3669], ["N", 0.6667, 0.6667, 0.3669], ["N", 0.8333, 1.0, 0.3669], ["N", 0.6667, 0.1667, 0.3669], ["N", 0.8333, 0.5, 0.3669], ["N", 0.0, 0.8333, 0.3669], ["N", 1.0, 0.3333, 0.3669], ["H", 0.3333, 1.0, 0.3449], ["H", 0.1667, 0.1667, 0.3449], ["H", 0.3333, 0.5, 0.3449], ["H", 0.5, 0.8333, 0.3449], ["H", 0.6667, 0.6667, 0.3449], ["H", 0.6667, 0.1667, 0.3449], ["H", 0.8333, 0.5, 0.3449], ["H", 0.0, 0.8333, 0.3449], ["H", 1.0, 0.3333, 0.3449], ["Ga", 0.0004, 0.4992, 0.9986], ["Ga", 0.1662, 0.8385, 0.998], ["Ga", 0.0004, 0.0004, 0.0032], ["Ga", 0.1663, 0.3344, 0.0008], ["Ga", 0.3364, 0.6718, 0.9947], ["Ga", 0.3342, 0.1693, 0.0025], ["Ga", 0.4972, 0.5027, 0.9995], ["Ga", 0.6679, 0.8348, 0.0021], ["Ga", 0.5017, 0.0036, 0.0008], ["Ga", 0.6696, 0.336, 0.0015], ["Ga", 0.833, 0.6658, 0.9993], ["Ga", 0.8324, 0.1684, 0.0028], ["N", 0.1684, 0.6703, 0.0106], ["N", 0.3318, 0.0007, 0.0142], ["N", 0.1676, 0.1692, 0.0149], ["N", 0.3324, 0.5059, 0.0128], ["N", 0.4987, 0.8339, 0.0129], ["N", 0.5017, 0.3379, 0.0136], ["N", 0.6653, 0.6656, 0.0141], ["N", 0.8341, 0.0018, 0.0153], ["N", 0.6659, 0.1678, 0.0154], ["N", 0.837, 0.5016, 0.0138], ["N", 0.0002, 0.8322, 0.0138], ["N", 0.0011, 0.335, 0.0145], ["Ga", 0.1676, 0.6674, 0.0543], ["Ga", 0.3327, 0.9994, 0.0561], ["Ga", 0.167, 0.1676, 0.0567], ["Ga", 0.3338, 0.5021, 0.0552], ["Ga", 0.4987, 0.8325, 0.0554], ["Ga", 0.5007, 0.3348, 0.056], ["Ga", 0.6667, 0.6661, 0.0559], ["Ga", 0.8332, 0.0001, 0.0569], ["Ga", 0.6662, 0.1665, 0.0567], ["Ga", 0.8346, 0.5005, 0.0558], ["Ga", 0.0004, 0.8323, 0.0559], ["Ga", 0.0006, 0.3342, 0.0562], ["N", 0.0, 0.5, 0.0698], ["N", 0.1667, 0.8333, 0.0698], ["N", 0.0, 0.0, 0.0698], ["N", 0.1667, 0.3333, 0.0698], ["N", 0.3333, 0.6667, 0.0698], ["N", 0.3333, 0.1667, 0.0698], ["N", 0.5, 0.5, 0.0698], ["N", 0.6667, 0.8333, 0.0698], ["N", 0.5, 0.0, 0.0698], ["N", 0.6667, 0.3333, 0.0698], ["N", 0.8333, 0.6667, 0.0698], ["N", 0.8333, 0.1667, 0.0698], ["Ga", 0.0, 0.5, 0.1119], ["Ga", 0.1667, 0.8333, 0.1119], ["Ga", 0.0, 0.0, 0.1119], ["Ga", 0.1667, 0.3333, 0.1119], ["Ga", 0.3333, 0.6667, 0.1119], ["Ga", 0.3333, 0.1667, 0.1119], ["Ga", 0.5, 0.5, 0.1119], ["Ga", 0.6667, 0.8333, 0.1119], ["Ga", 0.5, 0.0, 0.1119], ["Ga", 0.6667, 0.3333, 0.1119], ["Ga", 0.8333, 0.6667, 0.1119], ["Ga", 0.8333, 0.1667, 0.1119], ["N", 0.1667, 0.6667, 0.1257], ["N", 0.3333, 1.0, 0.1257], ["N", 0.1667, 0.1667, 0.1257], ["N", 0.3333, 0.5, 0.1257], ["N", 0.5, 0.8333, 0.1257], ["N", 0.5, 0.3333, 0.1257], ["N", 0.6667, 0.6667, 0.1257], ["N", 0.8333, 1.0, 0.1257], ["N", 0.6667, 0.1667, 0.1257], ["N", 0.8333, 0.5, 0.1257], ["N", 0.0, 0.8333, 0.1257], ["N", 1.0, 0.3333, 0.1257], ["Ga", 0.1667, 0.6667, 0.1679], ["Ga", 0.3333, 1.0, 0.1679], ["Ga", 0.1667, 0.1667, 0.1679], ["Ga", 0.3333, 0.5, 0.1679], ["Ga", 0.5, 0.8333, 0.1679], ["Ga", 0.5, 0.3333, 0.1679], ["Ga", 0.6667, 0.6667, 0.1679], ["Ga", 0.8333, 1.0, 0.1679], ["Ga", 0.6667, 0.1667, 0.1679], ["Ga", 0.8333, 0.5, 0.1679], ["Ga", 0.0, 0.8333, 0.1679], ["Ga", 1.0, 0.3333, 0.1679], ["N", 0.0, 0.5, 0.1817], ["N", 0.1667, 0.8333, 0.1817], ["N", 0.0, 0.0, 0.1817], ["N", 0.1667, 0.3333, 0.1817], ["N", 0.3333, 0.6667, 0.1817], ["N", 0.3333, 0.1667, 0.1817], ["N", 0.5, 0.5, 0.1817], ["N", 0.6667, 0.8333, 0.1817], ["N", 0.5, 0.0, 0.1817], ["N", 0.6667, 0.3333, 0.1817], ["N", 0.8333, 0.6667, 0.1817], ["N", 0.8333, 0.1667, 0.1817], ["Ga", 0.0, 0.5, 0.2238], ["Ga", 0.1667, 0.8333, 0.2238], ["Ga", 0.0, 0.0, 0.2238], ["Ga", 0.1667, 0.3333, 0.2238], ["Ga", 0.3333, 0.6667, 0.2238], ["Ga", 0.3333, 0.1667, 0.2238], ["Ga", 0.5, 0.5, 0.2238], ["Ga", 0.6667, 0.8333, 0.2238], ["Ga", 0.5, 0.0, 0.2238], ["Ga", 0.6667, 0.3333, 0.2238], ["Ga", 0.8333, 0.6667, 0.2238], ["Ga", 0.8333, 0.1667, 0.2238], ["N", 0.1667, 0.6667, 0.2376], ["N", 0.3333, 1.0, 0.2376], ["N", 0.1667, 0.1667, 0.2376], ["N", 0.3333, 0.5, 0.2376], ["N", 0.5, 0.8333, 0.2376], ["N", 0.5, 0.3333, 0.2376], ["N", 0.6667, 0.6667, 0.2376], ["N", 0.8333, 1.0, 0.2376], ["N", 0.6667, 0.1667, 0.2376], ["N", 0.8333, 0.5, 0.2376], ["N", 0.0, 0.8333, 0.2376], ["N", 1.0, 0.3333, 0.2376], ["H", 0.3333, 1.0, 0.2596], ["H", 0.1667, 0.1667, 0.2596], ["H", 0.3333, 0.5, 0.2596], ["H", 0.5, 0.8333, 0.2596], ["H", 0.6667, 0.6667, 0.2596], ["H", 0.6667, 0.1667, 0.2596], ["H", 0.8333, 0.5, 0.2596], ["H", 0.0, 0.8333, 0.2596], ["H", 1.0, 0.3333, 0.2596], ["O", 0.677, 0.2163, 0.9109], ["O", 0.1713, 0.054, 0.8532], ["O", 0.9495, 0.316, 0.9142], ["Sc", 0.1702, 0.5583, 0.7611], ["Sc", 0.3349, 0.3337, 0.9335], ["Ga", 0.0518, 0.0663, 0.8812], ["Ga", 0.5338, 0.2316, 0.8889], ["O", 0.1769, 0.8751, 0.9571], ["O", 0.4917, 0.9303, 0.8165], ["O", 0.9271, 0.8728, 0.8739], ["Sc", 0.6828, 0.6417, 0.7777], ["Ga", 0.287, 0.0264, 0.7806], ["O", 0.8646, 0.4424, 0.7425], ["Ga", 0.8438, 0.4506, 0.7818], ["O", 0.771, 0.3142, 0.694], ["O", 0.2989, 0.6033, 0.6481], ["O", 0.5566, 0.4753, 0.7503], ["Sc", 0.3582, 0.9951, 0.6669], ["Ga", 0.1358, 0.6037, 0.8257], ["O", 0.3204, 0.3402, 0.8552], ["O", 0.6857, 0.2925, 0.7981], ["O", 0.165, 0.135, 0.914], ["O", 0.0059, 0.4673, 0.7989], ["O", 0.5148, 0.8793, 0.7593], ["O", 0.3929, 0.0565, 0.9129], ["Sc", 0.2498, 0.1223, 0.7197], ["O", 0.6703, 0.314, 0.9621], ["O", 0.1191, 0.2387, 0.8053], ["O", 0.6434, 0.7864, 0.7973], ["O", 0.1474, 0.9915, 0.7526], ["O", 0.0108, 0.0067, 0.6454], ["O", 0.3449, 0.6979, 0.9542], ["Ga", 0.1345, 0.7592, 0.7174], ["O", 0.5155, 0.9998, 0.6433], ["Ga", 0.2623, 0.4618, 0.8687], ["Ga", 0.8223, 0.3265, 0.6565], ["O", 0.3963, 0.808, 0.8982], ["O", 0.6686, 0.9698, 0.8686], ["Sc", 0.8953, 0.9547, 0.7226], ["Sc", 0.0146, 0.1725, 0.6702], ["O", 0.4453, 0.0889, 0.7594], ["O", 0.3598, 0.5823, 0.7471], ["Ga", 0.8436, 0.0085, 0.9487], ["Sc", 0.4817, 0.9327, 0.8596], ["O", 0.671, 0.5043, 0.6929], ["Ga", 0.4701, 0.7815, 0.7939], ["O", 0.8496, 0.0165, 0.9102], ["O", 0.4929, 0.3253, 0.9167], ["O", 0.1798, 0.3367, 0.961], ["Ga", 0.1615, 0.026, 0.9442], ["Sc", 0.4481, 0.7687, 0.7227], ["Ga", 0.6696, 0.2863, 0.8375], ["O", 0.9305, 0.0696, 0.7591], ["O", 0.1854, 0.8414, 0.6445], ["O", 0.4925, 0.5174, 0.9588], ["O", 0.1775, 0.3124, 0.6433], ["Sc", 0.3452, 0.8781, 0.9344], ["O", 0.17, 0.8861, 0.8035], ["O", 0.6955, 0.8399, 0.9626], ["O", 0.5072, 0.4962, 0.6443], ["Sc", 0.1218, 0.5536, 0.6746], ["Sc", 0.001, 0.8056, 0.7745], ["O", 0.5043, 0.954, 0.6987], ["O", 0.7013, 0.1539, 0.7439], ["Ga", 0.1034, 0.227, 0.7654], ["O", 0.5463, 0.6795, 0.7028], ["O", 0.7993, 0.1027, 0.8037], ["O", 0.1286, 0.4586, 0.8474], ["Sc", 0.0483, 0.8545, 0.8394], ["O", 0.5202, 0.1288, 0.8562], ["Ga", 0.5061, 0.1801, 0.9428], ["Sc", 0.429, 0.6648, 0.9143], ["Sc", 0.6891, 0.6804, 0.6719], ["Ga", 0.8132, 0.303, 0.9413], ["O", 0.5172, 0.4903, 0.806], ["O", 0.0361, 0.3594, 0.6885], ["O", 0.9894, 0.6332, 0.6928], ["O", 0.4495, 0.1701, 0.7003], ["O", 0.6682, 0.3312, 0.642], ["O", 0.8249, 0.0683, 0.6978], ["Sc", 0.6624, 0.9875, 0.6678], ["Sc", 0.5228, 0.3334, 0.6704], ["O", 0.9295, 0.8852, 0.8084], ["Sc", 0.8873, 0.2653, 0.7238], ["O", 0.3563, 0.1951, 0.8021], ["O", 0.3666, 0.1629, 0.6458], ["O", 0.1018, 0.7132, 0.8482], ["O", 0.6625, 0.8309, 0.6467], ["Ga", 0.2298, 0.1979, 0.8284], ["O", 0.1039, 0.7078, 0.755], ["O", 0.2827, 0.2786, 0.7515], ["O", 0.4905, 0.0168, 0.9616], ["O", 0.8163, 0.652, 0.9605], ["O", 0.0806, 0.1085, 0.7041], ["O", 0.3323, 0.1764, 0.9618], ["O", 0.0016, 0.0072, 0.9631], ["O", 0.8404, 0.69, 0.6431], ["Ga", 0.4323, 0.3523, 0.778], ["O", 0.4484, 0.6095, 0.8689], ["O", 0.9784, 0.4809, 0.642], ["O", 0.8303, 0.7939, 0.7528], ["O", 0.8289, 0.166, 0.6442], ["O", 0.2445, 0.6788, 0.709], ["O", 0.2838, 0.6454, 0.7992], ["O", 0.8368, 0.6082, 0.7908], ["Ga", 0.672, 0.6637, 0.9474], ["O", 0.989, 0.1741, 0.8629], ["Sc", 0.8195, 0.1699, 0.885], ["Ga", 0.5388, 0.1009, 0.7243], ["Ga", 0.3345, 0.4597, 0.6596], ["Sc", 0.9673, 0.2719, 0.8265], ["O", 0.8243, 0.1549, 0.9629], ["Ga", 0.8267, 0.9568, 0.7923], ["Sc", 0.0096, 0.8373, 0.6649], ["O", 0.9882, 0.4613, 0.9592], ["O", 0.6296, 0.7023, 0.9118], ["Sc", 0.7459, 0.8545, 0.8839], ["O", 0.3666, 0.3834, 0.693], ["O", 0.8615, 0.8126, 0.6927], ["O", 0.6205, 0.3924, 0.8605], ["O", 0.1925, 0.9247, 0.6979], ["Ga", 0.101, 0.4102, 0.937], ["Ga", 0.8168, 0.4948, 0.7085], ["O", 0.8232, 0.2857, 0.8512], ["Sc", 0.6207, 0.081, 0.7836], ["Ga", 0.4457, 0.5063, 0.7241], ["O", 0.0613, 0.3556, 0.7504], ["O", 0.2571, 0.4595, 0.9103], ["Sc", 0.5176, 0.4888, 0.848]]}, "structure_after_r2scan": {"lattice_angstrom": [[9.567, 5.524, 0.0], [-9.567, 5.524, 0.0], [0.0, 0.0, 46.411]], "sites_fractional": [["Ga", 0.9971, 0.4972, 0.6025], ["Ga", 0.1698, 0.8325, 0.6046], ["Ga", 0.0011, 0.9985, 0.6056], ["Ga", 0.1663, 0.3268, 0.6036], ["Ga", 0.3289, 0.6573, 0.6073], ["Ga", 0.3345, 0.1632, 0.6063], ["Ga", 0.5029, 0.4984, 0.6034], ["Ga", 0.6652, 0.8298, 0.6063], ["Ga", 0.5009, 0.9975, 0.6038], ["Ga", 0.6638, 0.3312, 0.6024], ["Ga", 0.8344, 0.6663, 0.6044], ["Ga", 0.832, 0.1629, 0.6032], ["N", 0.1678, 0.6636, 0.5915], ["N", 0.3353, 0.999, 0.5906], ["N", 0.1686, 0.1619, 0.5908], ["N", 0.3335, 0.4965, 0.5911], ["N", 0.4957, 0.8253, 0.5921], ["N", 0.4972, 0.3303, 0.5903], ["N", 0.6669, 0.6665, 0.5908], ["N", 0.832, 0.996, 0.5914], ["N", 0.667, 0.1646, 0.5899], ["N", 0.8315, 0.4993, 0.5897], ["N", 0.0028, 0.833, 0.5909], ["N", 0.0002, 0.3296, 0.5904], ["Ga", 0.1679, 0.6671, 0.549], ["Ga", 0.3336, 0.0004, 0.5489], ["Ga", 0.1673, 0.1655, 0.5489], ["Ga", 0.3335, 0.5002, 0.5489], ["Ga", 0.4992, 0.8315, 0.5495], ["Ga", 0.4988, 0.3325, 0.5485], ["Ga", 0.667, 0.6672, 0.5488], ["Ga", 0.8332, 0.9989, 0.5491], ["Ga", 0.6666, 0.1662, 0.5482], ["Ga", 0.833, 0.5006, 0.5482], ["Ga", 0.0007, 0.8337, 0.549], ["Ga", 0.0002, 0.3326, 0.5484], ["N", 0.0, 0.5, 0.5348], ["N", 0.1667, 0.8333, 0.5348], ["N", 0.0, 0.0, 0.5348], ["N", 0.1667, 0.3333, 0.5348], ["N", 0.3333, 0.6667, 0.5348], ["N", 0.3333, 0.1667, 0.5348], ["N", 0.5, 0.5, 0.5348], ["N", 0.6667, 0.8333, 0.5348], ["N", 0.5, 0.0, 0.5348], ["N", 0.6667, 0.3333, 0.5348], ["N", 0.8333, 0.6667, 0.5348], ["N", 0.8333, 0.1667, 0.5348], ["Ga", 0.0, 0.5, 0.4926], ["Ga", 0.1667, 0.8333, 0.4926], ["Ga", 0.0, 0.0, 0.4926], ["Ga", 0.1667, 0.3333, 0.4926], ["Ga", 0.3333, 0.6667, 0.4926], ["Ga", 0.3333, 0.1667, 0.4926], ["Ga", 0.5, 0.5, 0.4926], ["Ga", 0.6667, 0.8333, 0.4926], ["Ga", 0.5, 0.0, 0.4926], ["Ga", 0.6667, 0.3333, 0.4926], ["Ga", 0.8333, 0.6667, 0.4926], ["Ga", 0.8333, 0.1667, 0.4926], ["N", 0.1667, 0.6667, 0.4788], ["N", 0.3333, 1.0, 0.4788], ["N", 0.1667, 0.1667, 0.4788], ["N", 0.3333, 0.5, 0.4788], ["N", 0.5, 0.8333, 0.4788], ["N", 0.5, 0.3333, 0.4788], ["N", 0.6667, 0.6667, 0.4788], ["N", 0.8333, 1.0, 0.4788], ["N", 0.6667, 0.1667, 0.4788], ["N", 0.8333, 0.5, 0.4788], ["N", 0.0, 0.8333, 0.4788], ["N", 1.0, 0.3333, 0.4788], ["Ga", 0.1667, 0.6667, 0.4367], ["Ga", 0.3333, 1.0, 0.4367], ["Ga", 0.1667, 0.1667, 0.4367], ["Ga", 0.3333, 0.5, 0.4367], ["Ga", 0.5, 0.8333, 0.4367], ["Ga", 0.5, 0.3333, 0.4367], ["Ga", 0.6667, 0.6667, 0.4367], ["Ga", 0.8333, 1.0, 0.4367], ["Ga", 0.6667, 0.1667, 0.4367], ["Ga", 0.8333, 0.5, 0.4367], ["Ga", 0.0, 0.8333, 0.4367], ["Ga", 1.0, 0.3333, 0.4367], ["N", 0.0, 0.5, 0.4229], ["N", 0.1667, 0.8333, 0.4229], ["N", 0.0, 0.0, 0.4229], ["N", 0.1667, 0.3333, 0.4229], ["N", 0.3333, 0.6667, 0.4229], ["N", 0.3333, 0.1667, 0.4229], ["N", 0.5, 0.5, 0.4229], ["N", 0.6667, 0.8333, 0.4229], ["N", 0.5, 0.0, 0.4229], ["N", 0.6667, 0.3333, 0.4229], ["N", 0.8333, 0.6667, 0.4229], ["N", 0.8333, 0.1667, 0.4229], ["Ga", 0.0, 0.5, 0.3807], ["Ga", 0.1667, 0.8333, 0.3807], ["Ga", 0.0, 0.0, 0.3807], ["Ga", 0.1667, 0.3333, 0.3807], ["Ga", 0.3333, 0.6667, 0.3807], ["Ga", 0.3333, 0.1667, 0.3807], ["Ga", 0.5, 0.5, 0.3807], ["Ga", 0.6667, 0.8333, 0.3807], ["Ga", 0.5, 0.0, 0.3807], ["Ga", 0.6667, 0.3333, 0.3807], ["Ga", 0.8333, 0.6667, 0.3807], ["Ga", 0.8333, 0.1667, 0.3807], ["N", 0.1667, 0.6667, 0.3669], ["N", 0.3333, 1.0, 0.3669], ["N", 0.1667, 0.1667, 0.3669], ["N", 0.3333, 0.5, 0.3669], ["N", 0.5, 0.8333, 0.3669], ["N", 0.5, 0.3333, 0.3669], ["N", 0.6667, 0.6667, 0.3669], ["N", 0.8333, 1.0, 0.3669], ["N", 0.6667, 0.1667, 0.3669], ["N", 0.8333, 0.5, 0.3669], ["N", 0.0, 0.8333, 0.3669], ["N", 1.0, 0.3333, 0.3669], ["H", 0.3333, 1.0, 0.3449], ["H", 0.1667, 0.1667, 0.3449], ["H", 0.3333, 0.5, 0.3449], ["H", 0.5, 0.8333, 0.3449], ["H", 0.6667, 0.6667, 0.3449], ["H", 0.6667, 0.1667, 0.3449], ["H", 0.8333, 0.5, 0.3449], ["H", 0.0, 0.8333, 0.3449], ["H", 1.0, 0.3333, 0.3449], ["Ga", 0.0005, 0.5007, 0.9987], ["Ga", 0.1659, 0.8399, 0.9978], ["Ga", 0.9999, 0.0015, 0.0029], ["Ga", 0.1661, 0.3354, 0.0007], ["Ga", 0.3361, 0.6735, 0.9946], ["Ga", 0.334, 0.1704, 0.0022], ["Ga", 0.4967, 0.5038, 0.9992], ["Ga", 0.6676, 0.8361, 0.0018], ["Ga", 0.5012, 0.005, 0.0004], ["Ga", 0.6691, 0.3372, 0.0014], ["Ga", 0.8327, 0.6669, 0.999], ["Ga", 0.832, 0.1698, 0.0025], ["N", 0.1685, 0.672, 0.0107], ["N", 0.3318, 0.002, 0.0141], ["N", 0.1674, 0.1701, 0.0148], ["N", 0.3322, 0.5071, 0.0127], ["N", 0.4988, 0.8355, 0.0128], ["N", 0.5013, 0.3391, 0.0136], ["N", 0.665, 0.6669, 0.014], ["N", 0.8338, 0.0031, 0.0151], ["N", 0.6656, 0.169, 0.0153], ["N", 0.8368, 0.5029, 0.0137], ["N", 0.9998, 0.8333, 0.0137], ["N", 0.0009, 0.336, 0.0144], ["Ga", 0.1676, 0.6676, 0.0542], ["Ga", 0.3327, 0.9995, 0.0559], ["Ga", 0.167, 0.1677, 0.0566], ["Ga", 0.3337, 0.5021, 0.0551], ["Ga", 0.4987, 0.8327, 0.0552], ["Ga", 0.5006, 0.3348, 0.0559], ["Ga", 0.6666, 0.6661, 0.0558], ["Ga", 0.8332, 0.0003, 0.0568], ["Ga", 0.6661, 0.1666, 0.0566], ["Ga", 0.8345, 0.5008, 0.0557], ["Ga", 0.0002, 0.8323, 0.0558], ["Ga", 0.0005, 0.3342, 0.0561], ["N", 0.0, 0.5, 0.0698], ["N", 0.1667, 0.8333, 0.0698], ["N", 0.0, 0.0, 0.0698], ["N", 0.1667, 0.3333, 0.0698], ["N", 0.3333, 0.6667, 0.0698], ["N", 0.3333, 0.1667, 0.0698], ["N", 0.5, 0.5, 0.0698], ["N", 0.6667, 0.8333, 0.0698], ["N", 0.5, 0.0, 0.0698], ["N", 0.6667, 0.3333, 0.0698], ["N", 0.8333, 0.6667, 0.0698], ["N", 0.8333, 0.1667, 0.0698], ["Ga", 0.0, 0.5, 0.1119], ["Ga", 0.1667, 0.8333, 0.1119], ["Ga", 0.0, 0.0, 0.1119], ["Ga", 0.1667, 0.3333, 0.1119], ["Ga", 0.3333, 0.6667, 0.1119], ["Ga", 0.3333, 0.1667, 0.1119], ["Ga", 0.5, 0.5, 0.1119], ["Ga", 0.6667, 0.8333, 0.1119], ["Ga", 0.5, 0.0, 0.1119], ["Ga", 0.6667, 0.3333, 0.1119], ["Ga", 0.8333, 0.6667, 0.1119], ["Ga", 0.8333, 0.1667, 0.1119], ["N", 0.1667, 0.6667, 0.1257], ["N", 0.3333, 1.0, 0.1257], ["N", 0.1667, 0.1667, 0.1257], ["N", 0.3333, 0.5, 0.1257], ["N", 0.5, 0.8333, 0.1257], ["N", 0.5, 0.3333, 0.1257], ["N", 0.6667, 0.6667, 0.1257], ["N", 0.8333, 1.0, 0.1257], ["N", 0.6667, 0.1667, 0.1257], ["N", 0.8333, 0.5, 0.1257], ["N", 0.0, 0.8333, 0.1257], ["N", 1.0, 0.3333, 0.1257], ["Ga", 0.1667, 0.6667, 0.1679], ["Ga", 0.3333, 1.0, 0.1679], ["Ga", 0.1667, 0.1667, 0.1679], ["Ga", 0.3333, 0.5, 0.1679], ["Ga", 0.5, 0.8333, 0.1679], ["Ga", 0.5, 0.3333, 0.1679], ["Ga", 0.6667, 0.6667, 0.1679], ["Ga", 0.8333, 1.0, 0.1679], ["Ga", 0.6667, 0.1667, 0.1679], ["Ga", 0.8333, 0.5, 0.1679], ["Ga", 0.0, 0.8333, 0.1679], ["Ga", 1.0, 0.3333, 0.1679], ["N", 0.0, 0.5, 0.1817], ["N", 0.1667, 0.8333, 0.1817], ["N", 0.0, 0.0, 0.1817], ["N", 0.1667, 0.3333, 0.1817], ["N", 0.3333, 0.6667, 0.1817], ["N", 0.3333, 0.1667, 0.1817], ["N", 0.5, 0.5, 0.1817], ["N", 0.6667, 0.8333, 0.1817], ["N", 0.5, 0.0, 0.1817], ["N", 0.6667, 0.3333, 0.1817], ["N", 0.8333, 0.6667, 0.1817], ["N", 0.8333, 0.1667, 0.1817], ["Ga", 0.0, 0.5, 0.2238], ["Ga", 0.1667, 0.8333, 0.2238], ["Ga", 0.0, 0.0, 0.2238], ["Ga", 0.1667, 0.3333, 0.2238], ["Ga", 0.3333, 0.6667, 0.2238], ["Ga", 0.3333, 0.1667, 0.2238], ["Ga", 0.5, 0.5, 0.2238], ["Ga", 0.6667, 0.8333, 0.2238], ["Ga", 0.5, 0.0, 0.2238], ["Ga", 0.6667, 0.3333, 0.2238], ["Ga", 0.8333, 0.6667, 0.2238], ["Ga", 0.8333, 0.1667, 0.2238], ["N", 0.1667, 0.6667, 0.2376], ["N", 0.3333, 1.0, 0.2376], ["N", 0.1667, 0.1667, 0.2376], ["N", 0.3333, 0.5, 0.2376], ["N", 0.5, 0.8333, 0.2376], ["N", 0.5, 0.3333, 0.2376], ["N", 0.6667, 0.6667, 0.2376], ["N", 0.8333, 1.0, 0.2376], ["N", 0.6667, 0.1667, 0.2376], ["N", 0.8333, 0.5, 0.2376], ["N", 0.0, 0.8333, 0.2376], ["N", 1.0, 0.3333, 0.2376], ["H", 0.3333, 1.0, 0.2596], ["H", 0.1667, 0.1667, 0.2596], ["H", 0.3333, 0.5, 0.2596], ["H", 0.5, 0.8333, 0.2596], ["H", 0.6667, 0.6667, 0.2596], ["H", 0.6667, 0.1667, 0.2596], ["H", 0.8333, 0.5, 0.2596], ["H", 0.0, 0.8333, 0.2596], ["H", 1.0, 0.3333, 0.2596], ["O", 0.6728, 0.218, 0.9112], ["O", 0.1689, 0.0596, 0.8531], ["O", 0.9484, 0.3209, 0.9139], ["Sc", 0.1621, 0.5571, 0.7621], ["Sc", 0.3336, 0.3352, 0.9336], ["Ga", 0.0501, 0.0707, 0.8812], ["Ga", 0.5261, 0.2309, 0.8882], ["O", 0.1763, 0.8782, 0.9571], ["O", 0.4902, 0.9314, 0.8166], ["O", 0.9266, 0.8771, 0.8742], ["Sc", 0.6808, 0.6451, 0.7776], ["Ga", 0.2841, 0.0313, 0.7807], ["O", 0.8601, 0.4437, 0.7425], ["Ga", 0.8398, 0.4523, 0.7818], ["O", 0.7643, 0.3144, 0.694], ["O", 0.294, 0.6018, 0.6476], ["O", 0.5501, 0.4803, 0.7502], ["Sc", 0.3544, 0.9946, 0.6671], ["Ga", 0.1318, 0.6071, 0.8259], ["O", 0.3174, 0.345, 0.8551], ["O", 0.6833, 0.2946, 0.7982], ["O", 0.1646, 0.138, 0.9139], ["O", 0.0018, 0.4696, 0.799], ["O", 0.5055, 0.8801, 0.759], ["O", 0.3909, 0.0581, 0.9124], ["Sc", 0.2464, 0.1246, 0.7197], ["O", 0.6708, 0.318, 0.9621], ["O", 0.1155, 0.2434, 0.8055], ["O", 0.6405, 0.7906, 0.7962], ["O", 0.1454, 0.9931, 0.7524], ["O", 0.0066, 0.0081, 0.6452], ["O", 0.3428, 0.7008, 0.9542], ["Ga", 0.1307, 0.7604, 0.7171], ["O", 0.511, 0.9986, 0.6433], ["Ga", 0.2592, 0.4658, 0.8689], ["Ga", 0.8195, 0.3272, 0.6567], ["O", 0.3956, 0.8106, 0.8983], ["O", 0.6681, 0.9728, 0.8686], ["Sc", 0.8921, 0.956, 0.7226], ["Sc", 0.0106, 0.1734, 0.6703], ["O", 0.4434, 0.094, 0.7597], ["O", 0.3488, 0.5828, 0.746], ["Ga", 0.8428, 0.0112, 0.9485], ["Sc", 0.4804, 0.9333, 0.8596], ["O", 0.6661, 0.5047, 0.6927], ["Ga", 0.4652, 0.7833, 0.7936], ["O", 0.8497, 0.0213, 0.9101], ["O", 0.4902, 0.3274, 0.9162], ["O", 0.1785, 0.3386, 0.961], ["Ga", 0.1611, 0.0293, 0.9441], ["Sc", 0.4416, 0.7704, 0.7223], ["Ga", 0.6675, 0.2899, 0.8376], ["O", 0.9278, 0.0668, 0.7599], ["O", 0.1814, 0.8426, 0.6443], ["O", 0.4918, 0.5195, 0.9586], ["O", 0.1737, 0.3129, 0.6433], ["Sc", 0.3431, 0.8805, 0.934], ["O", 0.1672, 0.8902, 0.8034], ["O", 0.695, 0.8419, 0.9622], ["O", 0.5035, 0.4953, 0.6441], ["Sc", 0.1178, 0.556, 0.6741], ["Sc", 0.9985, 0.8073, 0.7744], ["O", 0.5027, 0.9582, 0.6989], ["O", 0.6974, 0.1537, 0.7441], ["Ga", 0.0976, 0.2274, 0.7656], ["O", 0.5401, 0.6806, 0.7024], ["O", 0.7967, 0.1064, 0.8042], ["O", 0.126, 0.4628, 0.8475], ["Sc", 0.0455, 0.8585, 0.8396], ["O", 0.5204, 0.1296, 0.856], ["Ga", 0.5107, 0.1828, 0.9419], ["Sc", 0.4285, 0.6677, 0.9143], ["Sc", 0.6844, 0.6809, 0.6717], ["Ga", 0.8134, 0.3079, 0.941], ["O", 0.5132, 0.4945, 0.806], ["O", 0.0295, 0.3613, 0.6883], ["O", 0.9841, 0.633, 0.6928], ["O", 0.4447, 0.1701, 0.7004], ["O", 0.6648, 0.3306, 0.642], ["O", 0.8219, 0.0703, 0.698], ["Sc", 0.6586, 0.9878, 0.668], ["Sc", 0.5197, 0.3333, 0.6704], ["O", 0.9236, 0.8847, 0.8087], ["Sc", 0.8823, 0.267, 0.7237], ["O", 0.353, 0.2002, 0.802], ["O", 0.3637, 0.1626, 0.6458], ["O", 0.0961, 0.7154, 0.8482], ["O", 0.6596, 0.832, 0.6465], ["Ga", 0.227, 0.203, 0.8283], ["O", 0.102, 0.7088, 0.7545], ["O", 0.2768, 0.2804, 0.7515], ["O", 0.4905, 0.0191, 0.9613], ["O", 0.816, 0.6548, 0.9602], ["O", 0.0765, 0.1095, 0.704], ["O", 0.3313, 0.1786, 0.9617], ["O", 0.0005, 0.0091, 0.9629], ["O", 0.8371, 0.6916, 0.6431], ["Ga", 0.4268, 0.357, 0.7779], ["O", 0.4457, 0.614, 0.869], ["O", 0.9738, 0.4815, 0.6418], ["O", 0.8288, 0.7925, 0.7522], ["O", 0.8253, 0.1663, 0.6443], ["O", 0.2453, 0.6897, 0.7061], ["O", 0.2793, 0.6478, 0.7993], ["O", 0.8345, 0.6104, 0.7907], ["Ga", 0.6712, 0.6654, 0.9471], ["O", 0.9857, 0.1773, 0.863], ["Sc", 0.8164, 0.1728, 0.885], ["Ga", 0.5345, 0.1023, 0.7249], ["Ga", 0.3312, 0.4601, 0.6595], ["Sc", 0.9644, 0.2766, 0.8268], ["O", 0.8233, 0.1574, 0.9626], ["Ga", 0.8238, 0.9604, 0.7932], ["Sc", 0.0057, 0.8396, 0.665], ["O", 0.988, 0.4632, 0.9593], ["O", 0.6294, 0.7037, 0.9115], ["Sc", 0.7455, 0.8584, 0.8839], ["O", 0.3616, 0.3845, 0.6929], ["O", 0.8565, 0.8154, 0.6923], ["O", 0.6132, 0.3931, 0.8602], ["O", 0.1865, 0.9262, 0.6978], ["Ga", 0.0998, 0.4117, 0.9369], ["Ga", 0.8116, 0.4955, 0.7085], ["O", 0.8209, 0.2903, 0.8516], ["Sc", 0.6179, 0.0842, 0.7839], ["Ga", 0.4382, 0.5083, 0.7238], ["O", 0.054, 0.3546, 0.7506], ["O", 0.2556, 0.4624, 0.9104], ["Sc", 0.5141, 0.493, 0.8479]]}, "definitions": "The barrier for holes is the channel's valence edge less the insulator's, and that for electrons is the insulator's conduction edge less the channel's. By our own rule, the glass's valence edge passes over one filled level for every 20 anions, which in oxides usually puts it 0.2 to 0.7 eV under the highest, and with nitrogen can put it further. Its conduction edge passes over up to as many empty levels that are spread over fewer than ten atoms.", "run_times": ["r²SCAN and HSE06 on the channel's crystal (4 atoms): 11 s on 16 vCPUs (Intel Xeon).", "melt, quench and vibrations of the glass with PET-MAD, 6 runs (115 atoms): 1,742 to 2,979 s each on 4 vCPUs (AMD EPYC, Intel Xeon).", "r²SCAN relaxation of the glass in the DFT code, 6 runs (115 atoms): 110 to 466 s each on 16 vCPUs (AMD EPYC, Intel Xeon).", "levels of the glass in the DFT code, once with HSE06 and twice with dielectric-dependent PBE0, 6 runs (115 atoms): 327 to 579 s each on 16 vCPUs (AMD EPYC).", "melt and quench of the insulator on the channel with PET-MAD, 10 runs (297 atoms): 629 to 1,609 s each on 16 vCPUs (AMD EPYC, Intel Xeon).", "r²SCAN relaxation of the stack in the DFT code, 10 runs (387 atoms): 337 to 1,281 s each on 16 vCPUs (Intel Xeon)."]}